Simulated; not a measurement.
{"formula": "Fr2Hf(BO3)2", "space_group": "R-3m", "property": "relaxed structure and formation energy", "method": {"name": "r²SCAN", "program": "dft", "known_error": "On layered and molecular crystals in our tests, it missed measured formation enthalpies by 0.09 eV per atom on average, and without dispersion forces made volumes 4% too large."}, "notes": ["A learned potential took the relaxation's first steps, and DFT finished it. No distortion of lower symmetry was looked for, except any that an order of spins or orbitals brings, so the crystal may be unstable against one.", "The values with spin–orbit coupling rest on a further run, with no atom moved. All the others leave it out.", "The hull is built from a list of measured and predicted phases of these elements, in the same method. Most of those were relaxed by a learned potential and then loosely by DFT, which in a few left the potential's cell as it was.", "Our list of phases has no other structure of this formula, so none was compared.", "Nearly all the compounds of Fr from which the hull is built are copies of like elements' compounds, so a missing competing phase is likelier than usual.", "Francium has no stable isotope, so this crystal is radioactive.", "The gap in r²SCAN is typically 20 to 30% too narrow, by our tests."], "structure": {"cell": {"a": 5.328, "c": 24.575}, "sites": [["Fr", "6c", 0, 0, 0.2247], ["Hf", "3a", 0, 0, 0], ["B", "6c", 0, 0, 0.3806], ["O", "18h", 0.1492, 0.8508, 0.6178]], "relaxed_in": "r²SCAN", "before_relaxation": {"source": "a guess, made by putting other elements into another crystal's structure, with its cell estimated from like compounds, by learned potentials and a fit to DFT's volumes", "space_group": "R-3m", "cell": {"a": 5.386, "c": 22.655}, "sites": [["Fr", "6c", 0, 0, 0.2196], ["Hf", "3a", 0, 0, 0], ["B", "6c", 0, 0, 0.3857], ["O", "18h", 0.1493, 0.8507, 0.6127]]}}, "values": {"formation_energy_eV_per_atom": -2.771, "energy_above_hull_meV_per_atom": 0, "band_gap_eV": 3.32, "gap_is_direct": true, "least_direct_gap_eV": 3.32, "density_g_per_cm3": 6.12, "volume_Å3_per_atom": 18.31, "magnetic_order": "none", "formation_energy_with_spin_orbit_eV_per_atom": -2.772, "band_gap_with_spin_orbit_eV": 3.32, "least_direct_gap_with_spin_orbit_eV": 3.32, "dimensions_of_bonding": 2, "is_polar": false, "nearest_neighbours_Å": {"B–O": 1.38, "Hf–O": 2.08, "Fr–O": 3.05}, "neighbours": {"Fr": "6 O at 3.05 Å [3 more O at 4.11 Å]", "Hf": "6 O at 2.08 Å [HfO₆ octahedron]", "B": "3 O at 1.38 Å", "O": "1 B at 1.38 Å, 1 Hf at 2.08 Å (B–O–Hf 143°) and 2 Fr at 3.05 Å"}, "lowest_mixture_of_other_formulas": [{"formula": "FrBO2", "space_group": "R-3c", "share_of_atoms": 0.727, "formation_energy_eV_per_atom": -2.377, "structure_is_by_analogy": true}, {"formula": "HfO2", "space_group": "P2_1/c", "share_of_atoms": 0.273, "formation_energy_eV_per_atom": -3.802, "structure_is_from": "the Materials Project"}], "energy_above_that_mixture_meV_per_atom": -5}, "notes_on_the_results": {"notes": ["Through its 6 O, Hf shares corners with 6 B. Through its 3 O, B shares corners with 3 Hf. That count leaves out Fr.", "The strongest bonds, judged by their lengths, form layers, and the shortest contact between those is Fr–Fr at 4.19 Å.", "The formation energy is relative to bcc Fr (a calculated form, as the solid has never been made), hcp Hf, α-rhombohedral B and O₂ molecules.", "The relaxed crystal is itself among the listed phases, one built by analogy with a form of Cs₂HfB₂O₆.", "No moments survive from a start with parallel spins.", "The band gap is direct, at Γ."]}, "run_times": {"relaxation_and_ground_state": ["The learned potential PET-MAD, first guess at the structure, which DFT may not use (11 atoms): 15 s on 4 vCPUs (AMD EPYC).", "r²SCAN single point, 3 runs (11 atoms): from 8 s (32 k-points) to 25 s (49 k-points, spin-polarised) on 4 vCPUs (Intel Xeon), summing to 51 s.", "r²SCAN relaxation, 2 runs (11 atoms, 49 k-points): 15 s (2 steps) and 96 s (14 steps) on 4 vCPUs (Intel Xeon).", "r²SCAN single point with band energies, 2 runs (11 atoms, 49 k-points): 8 s (bands at 3 k-points) and 14 s (bands at 35 k-points) on 4 vCPUs (Intel Xeon).", "r²SCAN+SOC single point with band energies (11 atoms, 32 k-points, bands at 7 k-points): 59 s on 4 vCPUs (Intel Xeon).", "Together these used 17 vCPU-minutes."]}}